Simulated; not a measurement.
{"material": "amorphous SiO₂/largely crystalline HfO₂ with an oxide layer of 50% Dy and 50% Mg", "family": "dipole layers between amorphous silica and largely crystalline hafnia", "design": {"dopant": "Mg", "codopant": "Dy", "share": 50}, "added_cations_1e14_per_cm2": {"Dy": 3.63, "Mg": 3.63}, "method": "Learned potentials made this structure. NEP89 quenched the two films, and PET-MAD relaxed them, and then, with every mass set to 25 u, melted the middle of the stack at 5000 K, held it at 3200 K for 4.5 ps, cooled it to 1400 K in 9 ps and then to 100 K, and relaxed it. r²SCAN in our DFT code at 500 eV (PAW, Γ point, dipole correction) then relaxed it for up to 12 steps, towards 0.12 eV/Å. Atoms tagged 0 stayed where the potentials put them, and those tagged 2 moved as one body. The undoped stacks' and crystalline oxides' values were calculated beforehand in our DFT code, with the same PAW files. A threshold shift is the vacuum step of a blank, which is the same stack with a layer of HfO₂, less this stack's. The learned potential is poor for open 4f shells, so it melted Y in place of Dy, and only the DFT relaxation tells the two apart. There Dy is trivalent, with its 4f electrons held in the core, so their levels are left out of the gap.", "check_against_measurements": "This method missed its check: for six elements, differences between mean shifts were 0.32 V off, where 0.25 was allowed and predicting no change gives 0.44. That supports a large change's direction, and not its size. The other quantities are unchecked. Measured with Dy alone, in other stacks: about −0.25 V from a 1 nm cap, of which an unknown share reached the interface (Van Elshocht et al., Journal of Vacuum Science and Technology B 27, 209, 2009).", "limits": "There is no silicon channel, gate metal or fixed charge, and the layer was put at the interface by hand. The potentials have no explicit long-range electrostatics. PET-MAD's energies favour large dipoles more than r²SCAN's do, so it probably exaggerates differences between layers. The slab's free faces can set its gap. The melt's height is fixed by an assumed volume for each oxide, which the added thickness mostly repeats.", "note": "This is one small glass. Its step scatters from glass to glass by 0.6 to 1.2 V, depending on the layer, so only the mean of many is a prediction. A state's shares are as our DFT code divides it among the atoms, and another division would give other shares.", "caution": "Some of these results are doubtful; see the notes after them.", "zero_of_the_shifts": "The blank only adds HfO₂ to HfO₂, which should shift nothing, yet its vacuum step lies 0.26 ± 0.05 V from that of the stack with no layer, for an unknown cause. So the zero of these shifts is unsure by about that much, and those from the blank were mostly more negative than the measured ones.", "threshold_shift_of_all_cells_V": {"mean": -0.388, "standard_error": 0.078, "cells": 128, "mean_from_the_stack_with_no_layer": -0.124}, "r2SCAN": {"vacuum_step_hafnia_less_silica_eV": -1.137, "slab_gap_eV": 4.344, "highest_filled_state_shares": {"O": 0.94, "Si": 0.0, "Hf": 0.04, "Dy": 0.0, "Mg": 0.01}, "lowest_empty_state_shares": {"O": 0.39, "Si": 0.0, "Hf": 0.6, "Dy": 0.01, "Mg": 0.0}, "threshold_shift_V": -0.456, "largest_force_left_eV_per_angstrom": 0.073, "dopants": {"Dy": {"effective_coordination_number": 4.96, "oxygen_bond_angstrom": 2.25, "share_of_its_oxygens_on_Si": 0.12, "share_of_its_oxygens_on_Hf": 0.81}, "Mg": {"effective_coordination_number": 3.97, "oxygen_bond_angstrom": 1.987, "share_of_its_oxygens_on_Si": 0.19, "share_of_its_oxygens_on_Hf": 0.81}}, "Si_O_Si_bridges": 43, "oxygens_on_one_Si": 10, "O_O_bonds": 0}, "structure_from_the_learned_potentials": {"cell_angstrom": [10.5, 10.5, 29.0], "elements": "O O O Si O O Si O O Si Si Si O O Si Si O Si O Si O Si Si Si O O Si O Si O O O Si Si O O Si O O Si O O Si O O O O O O O O O O Si O Si Si O O Si O O O O O O O O Si O O O O O O O Hf Hf Hf Hf Hf Hf O Hf O Hf O O O O Hf O Hf O O O Hf O O Hf O O O O O O Hf Hf O O O O Hf Hf O O O O O O O O O O Hf O O O O O Hf Hf Hf Hf O Hf O Hf O O O O O Hf O O O O Dy Mg O Dy Mg Mg Mg O O Dy O O O Dy", "tags": "100100001000001110111101111100100010100001000010111100110001100001110101211222212111111212221122221122111111212121212111212221212211222212121221111111111111111111", "positions_angstrom": [[8.895, 2.736, 14.113], [1.394, 6.51, 7.647], [8.62, 4.161, 5.39], [10.168, 7.422, 11.258], [8.257, 10.079, 8.929], [5.277, 7.773, 5.861], [3.845, 8.242, 6.429], [9.301, 0.424, 6.828], [4.928, 8.415, 10.332], [4.896, 7.31, 9.14], [1.675, 0.043, 9.015], [8.517, 4.153, 8.517], [9.757, 8.275, 7.561], [2.667, 0.768, 7.978], [8.328, 9.891, 10.542], [6.603, 2.877, 11.442], [2.02, 3.795, 14.273], [6.628, 7.547, 6.715], [4.474, 5.957, 9.988], [3.367, 1.11, 11.22], [4.011, 2.071, 10.1], [4.753, 7.481, 13.793], [4.367, 3.67, 6.432], [5.446, 9.346, 11.535], [9.095, 0.655, 11.141], [8.87, 8.424, 10.99], [8.38, 5.12, 11.44], [0.674, 8.113, 12.234], [2.022, 5.938, 6.264], [6.277, 7.185, 8.282], [6.816, 9.998, 11.104], [3.202, 4.806, 6.298], [3.911, 0.792, 6.967], [8.727, 9.536, 7.479], [6.483, 2.503, 9.856], [3.847, 7.892, 8.033], [2.493, 7.882, 15.743], [3.892, 2.138, 6.009], [4.679, 3.568, 8.022], [0.535, 7.675, 8.367], [0.061, 2.708, 6.558], [8.183, 3.45, 11.638], [7.195, 4.681, 6.06], [7.486, 8.92, 6.647], [1.434, 8.998, 8.611], [0.747, 5.16, 5.548], [2.791, 9.097, 16.772], [3.81, 9.864, 6.187], [0.187, 7.041, 9.776], [6.398, 1.848, 12.622], [6.624, 2.172, 18.846], [3.052, 2.011, 12.553], [7.202, 4.192, 7.598], [10.064, 4.243, 6.209], [3.543, 1.659, 16.072], [4.334, 5.225, 11.444], [5.148, 2.332, 8.95], [7.341, 6.294, 5.999], [0.371, 0.977, 8.814], [2.158, 3.453, 12.725], [2.169, 0.261, 10.547], [2.702, 7.331, 5.675], [9.688, 4.899, 7.66], [8.979, 2.593, 8.634], [5.714, 4.137, 5.582], [4.567, 6.223, 12.734], [2.921, 4.524, 11.726], [8.195, 5.074, 9.817], [9.943, 1.676, 7.682], [5.521, 4.113, 11.656], [5.21, 1.019, 7.963], [4.382, 0.03, 11.893], [10.015, 0.843, 23.61], [8.979, 8.992, 14.914], [7.462, 4.869, 15.612], [1.266, 3.236, 21.595], [3.018, 4.654, 22.076], [1.266, 1.991, 23.182], [8.271, 7.236, 23.186], [10.401, 5.643, 18.526], [6.518, 4.655, 22.075], [8.231, 3.253, 19.514], [8.001, 7.44, 17.713], [9.655, 7.962, 16.388], [10.137, 6.006, 16.524], [4.894, 3.215, 19.416], [8.191, 10.106, 17.863], [8.277, 8.485, 21.603], [2.896, 6.408, 16.354], [1.267, 5.764, 21.795], [10.018, 9.9, 22.088], [1.269, 8.486, 21.602], [9.945, 0.597, 18.129], [4.938, 3.656, 14.552], [10.021, 8.532, 23.565], [3.017, 8.534, 23.558], [8.267, 1.989, 23.18], [3.015, 3.286, 23.551], [5.636, 6.739, 14.938], [6.266, 5.036, 14.076], [10.016, 3.285, 23.556], [4.766, 0.516, 21.792], [9.848, 7.25, 19.603], [0.179, 9.121, 17.675], [4.927, 10.262, 18.121], [1.295, 4.135, 17.934], [3.365, 5.838, 18.241], [9.752, 1.98, 12.447], [4.769, 5.768, 21.787], [6.55, 4.542, 19.894], [6.514, 3.285, 23.546], [9.968, 9.833, 19.968], [3.015, 9.902, 22.085], [3.214, 0.404, 17.561], [3.022, 6.091, 23.604], [3.123, 4.464, 19.905], [8.269, 0.512, 21.796], [10.096, 4.404, 20.045], [2.853, 9.491, 19.815], [9.375, 1.836, 16.673], [3.016, 0.846, 23.607], [4.627, 4.294, 17.647], [1.265, 0.514, 21.797], [4.764, 3.242, 21.592], [6.516, 9.903, 22.084], [8.581, 4.495, 17.988], [6.518, 6.092, 23.603], [3.374, 1.968, 19.192], [8.273, 3.236, 21.594], [8.269, 5.765, 21.792], [8.279, 8.663, 19.377], [1.463, 2.838, 19.423], [4.765, 1.992, 23.176], [4.77, 7.238, 23.182], [10.018, 6.09, 23.608], [10.018, 4.651, 22.08], [9.875, 2.027, 19.506], [1.269, 7.237, 23.187], [4.902, 6.959, 18.588], [6.52, 8.534, 23.556], [1.362, 1.134, 18.183], [4.768, 8.49, 21.6], [6.514, 0.845, 23.605], [1.116, 8.559, 19.49], [5.58, 8.604, 12.973], [9.726, 5.916, 11.796], [0.949, 8.049, 15.256], [1.682, 6.756, 18.858], [4.94, 1.485, 14.255], [6.514, 0.594, 17.587], [10.294, 0.522, 13.626], [8.487, 0.675, 15.024], [0.185, 9.121, 13.733], [4.785, 8.818, 19.487], [3.33, 3.645, 15.733], [7.326, 5.7, 12.499], [6.595, 9.41, 20.025], [9.436, 3.927, 15.826], [3.41, 8.118, 14.384], [6.441, 0.84, 15.608], [0.774, 3.097, 11.979], [6.656, 5.734, 17.567]]}, "structure_after_r2SCAN": {"cell_angstrom": [10.5, 10.5, 29.0], "elements": "O O O Si O O Si O O Si Si Si O O Si Si O Si O Si O Si Si Si O O Si O Si O O O Si Si O O Si O O Si O O Si O O O O O O O O O O Si O Si Si O O Si O O O O O O O O Si O O O O O O O Hf Hf Hf Hf Hf Hf O Hf O Hf O O O O Hf O Hf O O O Hf O O Hf O O O O O O Hf Hf O O O O Hf Hf O O O O O O O O O O Hf O O O O O Hf Hf Hf Hf O Hf O Hf O O O O O Hf O O O O Dy Mg O Dy Mg Mg Mg O O Dy O O O Dy", "tags": "100100001000001110111101111100100010100001000010111100110001100001110101211222212111111212221122221122111111212121212111212221212211222212121221111111111111111111", "positions_angstrom": [[8.936, 2.758, 13.968], [1.394, 6.51, 7.647], [8.62, 4.161, 5.39], [10.156, 7.416, 11.221], [8.257, 10.079, 8.929], [5.277, 7.773, 5.861], [3.845, 8.242, 6.429], [9.301, 0.424, 6.828], [4.905, 8.41, 10.332], [4.896, 7.31, 9.14], [1.675, 0.043, 9.015], [8.517, 4.153, 8.517], [9.757, 8.275, 7.561], [2.667, 0.768, 7.978], [8.316, 9.856, 10.532], [6.645, 2.885, 11.394], [1.949, 3.806, 14.191], [6.628, 7.547, 6.715], [4.489, 5.944, 9.95], [3.374, 1.103, 11.215], [4.029, 2.062, 10.104], [4.818, 7.476, 13.742], [4.367, 3.67, 6.432], [5.454, 9.343, 11.517], [9.12, 0.575, 11.164], [8.82, 8.368, 10.955], [8.405, 5.134, 11.407], [0.692, 8.171, 12.112], [2.022, 5.938, 6.264], [6.277, 7.185, 8.282], [6.798, 10.017, 11.05], [3.202, 4.806, 6.298], [3.911, 0.792, 6.967], [8.727, 9.536, 7.479], [6.503, 2.51, 9.815], [3.847, 7.892, 8.033], [2.523, 7.907, 15.59], [3.892, 2.138, 6.009], [4.679, 3.568, 8.022], [0.535, 7.675, 8.367], [0.061, 2.708, 6.558], [8.217, 3.461, 11.564], [7.195, 4.681, 6.06], [7.486, 8.92, 6.647], [1.434, 8.998, 8.611], [0.747, 5.16, 5.548], [2.818, 9.063, 16.682], [3.81, 9.864, 6.187], [0.161, 7.008, 9.747], [6.44, 1.864, 12.573], [6.709, 2.206, 18.661], [3.043, 2.018, 12.524], [7.202, 4.192, 7.598], [10.064, 4.243, 6.209], [3.557, 1.631, 15.928], [4.362, 5.222, 11.402], [5.148, 2.332, 8.95], [7.341, 6.294, 5.999], [0.371, 0.977, 8.814], [2.155, 3.463, 12.65], [2.175, 0.257, 10.544], [2.702, 7.331, 5.675], [9.688, 4.899, 7.66], [8.979, 2.593, 8.634], [5.714, 4.137, 5.582], [4.607, 6.227, 12.678], [2.954, 4.53, 11.687], [8.206, 5.112, 9.789], [9.943, 1.676, 7.682], [5.558, 4.12, 11.614], [5.21, 1.019, 7.963], [4.386, 0.023, 11.9], [10.119, 0.907, 23.362], [9.032, 9.078, 14.704], [7.485, 4.813, 15.467], [1.37, 3.3, 21.346], [3.122, 4.717, 21.827], [1.37, 2.054, 22.934], [8.375, 7.299, 22.937], [10.499, 5.711, 18.288], [6.622, 4.718, 21.826], [8.324, 3.299, 19.272], [8.062, 7.482, 17.511], [9.697, 8.044, 16.176], [10.176, 6.092, 16.303], [4.977, 3.246, 19.186], [8.304, 10.14, 17.596], [8.381, 8.548, 21.354], [2.894, 6.416, 16.15], [1.371, 5.828, 21.546], [10.122, 9.963, 21.84], [1.373, 8.549, 21.353], [10.04, 0.666, 17.934], [4.903, 3.627, 14.429], [10.126, 8.596, 23.316], [3.121, 8.597, 23.31], [8.371, 2.052, 22.932], [3.119, 3.35, 23.302], [5.664, 6.699, 14.888], [6.248, 4.987, 13.978], [10.12, 3.348, 23.307], [4.87, 0.579, 21.543], [9.95, 7.304, 19.37], [0.241, 9.178, 17.455], [5.008, 10.271, 17.902], [1.411, 4.2, 17.683], [3.442, 5.862, 18.008], [9.825, 1.988, 12.347], [4.873, 5.832, 21.538], [6.64, 4.604, 19.631], [6.619, 3.349, 23.298], [10.067, 9.89, 19.731], [3.119, 9.966, 21.836], [3.27, 0.395, 17.439], [3.126, 6.155, 23.355], [3.208, 4.51, 19.672], [8.373, 0.575, 21.547], [10.224, 4.448, 19.79], [2.937, 9.581, 19.559], [9.407, 1.94, 16.533], [3.121, 0.909, 23.358], [4.69, 4.312, 17.423], [1.369, 0.577, 21.549], [4.868, 3.305, 21.343], [6.62, 9.966, 21.835], [8.688, 4.558, 17.776], [6.623, 6.155, 23.354], [3.454, 2.007, 19.01], [8.377, 3.3, 21.345], [8.374, 5.828, 21.543], [8.38, 8.719, 19.14], [1.539, 2.917, 19.198], [4.869, 2.055, 22.928], [4.874, 7.301, 22.933], [10.122, 6.153, 23.359], [10.122, 4.715, 21.831], [9.943, 2.062, 19.328], [1.373, 7.3, 22.938], [4.973, 6.982, 18.366], [6.624, 8.597, 23.307], [1.429, 1.234, 17.961], [4.872, 8.554, 21.351], [6.618, 0.908, 23.356], [1.218, 8.605, 19.24], [5.665, 8.589, 12.934], [9.754, 5.913, 11.795], [1.0, 8.115, 15.075], [1.786, 6.796, 18.67], [4.954, 1.453, 14.176], [6.598, 0.612, 17.438], [10.473, 0.64, 13.577], [8.53, 0.746, 14.905], [0.266, 9.231, 13.586], [4.891, 8.834, 19.253], [3.296, 3.609, 15.618], [7.347, 5.712, 12.454], [6.7, 9.485, 19.766], [9.526, 3.986, 15.64], [3.481, 8.173, 14.27], [6.5, 0.892, 15.486], [0.81, 3.131, 11.826], [6.729, 5.762, 17.382]]}, "notes_on_the_results": {"known_limit": "Where our DFT code holds a lanthanide's 4f shell in the core, it uses pslibrary's PAW files with an added f projector. That projector was set by agreement with VASP, so a repeat in VASP isn't wholly independent. "}, "run_times": ["melt and quench of 2 cells with the learned potential PET-MAD, 64 runs (162 atoms): 2,444 to 7,464 s each on 4 vCPUs (AMD EPYC, Intel Xeon).", "r²SCAN relaxation in our DFT code, 128 runs (162 atoms): 111 to 1,557 s each on 16 vCPUs (AMD EPYC, Intel Xeon).", "HSE06 single point in our DFT code, 4 runs (162 atoms): 434 to 1,188 s each on 16 vCPUs (AMD EPYC, Intel Xeon)."]}